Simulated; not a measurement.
{"formula": "ScRh5Al4", "space_group": "P4/mmm", "property": "plasma frequency and Fermi velocity", "method": {"name": "r²SCAN", "program": "The DFT code and BoltzTraP2 26.3.1", "known_error": "In our tests on 28 metals, its plasma frequencies missed the measured ones by 13% in the median and were mostly too high, most of all in the magnets Fe and FeSn, at 1.7 and 2.6 times the measured."}, "notes": ["BoltzTraP2 interpolated the bands from 13120 irreducible k-points. The sums over the Fermi surface are at 300 K, without spin–orbit coupling. The plasma frequency is Drude's, unscreened. All electrons are taken to have one mean free path λ, which isn't calculated. Correlations that make electrons heavier are left out."], "values": {"plasma_frequency_eV": 3.88, "rms_fermi_velocity_1e5_m_per_s": 5.38, "resistivity_times_mean_free_path_1e-16_ohm_m2": 20.2, "lowest_plasma_frequency_eV": 3.68, "highest_plasma_frequency_eV": 3.97, "resistivity_times_mean_free_path_along_best_axis_1e-16_ohm_m2": 19.3, "resistivity_times_mean_free_path_along_worst_axis_1e-16_ohm_m2": 22.2}, "structure": {"cell": {"a": 3.017, "c": 15.219}, "sites": [["Sc", "1a", 0, 0, 0], ["Rh", "1d", 0.5, 0.5, 0.5], ["Rh", "2h", 0.5, 0.5, 0.1125], ["Rh", "2h", 0.5, 0.5, 0.3063], ["Al", "2g", 0, 0, 0.2073], ["Al", "2g", 0, 0, 0.4027]], "relaxed_in": "r²SCAN", "starting_structure": "a calculated one from the Alexandria database"}, "ground_state": {"method": "r²SCAN", "program": "dft", "energy_above_hull_meV_per_atom": 36, "magnetic_order": "none"}, "notes_on_the_results": {"notes": ["The plasma frequency is 3.97 eV in the ab plane and 3.68 along c, with a root mean square of 3.88. On their own k-mesh, these sums have 0.28 states per eV and atom at the Fermi level.", "The resistivity times λ is 19.3 × 10⁻¹⁶ Ω m² in the ab plane and 22.2 along c, with a harmonic mean of 20.2."]}, "run_times": {"this_property": ["r²SCAN single point with band energies (10 atoms, 324 k-points, bands at 63 k-points): 12 s on 4 vCPUs (AMD EPYC).", "r²SCAN single point with band energies, 26 runs (10 atoms, 324 k-points): from 8 s (bands at 156 k-points) to 26 s (bands at 1,312 k-points) on 16 vCPUs (AMD EPYC), summing to 7.1 min.", "BoltzTraP2, band interpolation and Boltzmann transport, 5 runs (10 atoms): from 7 s (7 bands, 63 irreducible k-points) to 48 s (10 bands, 2,392 irreducible k-points) on 4 vCPUs (Intel Xeon), summing to 90 s.", "BoltzTraP2, band interpolation and Boltzmann transport, 2 runs (10 atoms, 10 bands): 3.0 min (6,262 irreducible k-points) and 19 min (13,120 irreducible k-points) on 32 vCPUs.", "Together these used 14 vCPU-hours."]}}